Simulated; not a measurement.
{"formula": "Zn2TeSe", "space_group": "P-4m2", "property": "point defect", "of": {"defect": "Te on Zn's site"}, "method": {"name": "HSE06 supercell at one k-point, with the atoms held where r²SCAN+rVV10 left them after a search in PBEsol, and corrected for its size", "program": "VASP 6.6.1, with our DFT code for the band gap and the permittivities, and pydefect 0.10.1 for the correction", "known_error": "This sort of defect wasn't checked systematically, but donors' levels deeper than 0.1 eV were 0.3 eV from measured ones on average, and anion vacancies' 0.5 eV."}, "notes": ["Charges from +4 to −2 were calculated, in a supercell of 48 atoms whose images lie 11.0 Å apart. There, at one mean-value k-point, away from Γ, VASP relaxed 28 defect structures with PBEsol, and then, with r²SCAN+rVV10, the best at each charge that the defect held. A relaxation stops, often at its first step in the second functional, once it is predicted to gain under 4 meV more in the first or 8 meV in the second, and that gain is counted. One that runs out of steps may have up to 50 meV left. The size correction (after Kumagai and Oba) uses a static permittivity of 9.9 to 10.1 by axis.", "Only the nearest neighbours are listed, so longer bonds may be left out.", "The remaining notes are on the crystal's structure and ground state.", "The gap in r²SCAN+rVV10 is typically 20 to 30% too narrow, by our tests.", "With spin–orbit coupling a gap in r²SCAN+rVV10 is usually too narrow, so it needn't be nearer the real one than the gap without."], "caution": "Some of these results are doubtful; see the notes after them.", "structure": {"cell": {"a": 4.152, "c": 5.847}, "sites": [["Zn", "2g", 0, 0.5, 0.2686], ["Te", "1a", 0, 0, 0], ["Se", "1c", 0.5, 0.5, 0.5]], "relaxed_in": "r²SCAN+rVV10", "starting_structure": "an ordered model of a disordered alloy, made by putting other elements into a structure from the Materials Project or the Crystallography Open Database and relaxing it with the learned potential PET-OMat"}, "values": {"host_band_gap_eV": 1.99, "stable_charges": [2, 1, 0, -2], "further_charges_may_be_stable": true, "transition_levels": [{"charges": "+2/+1", "above_valence_band_eV": 0.21, "below_conduction_band_eV": 1.78}, {"charges": "+1/0", "above_valence_band_eV": 0.54, "below_conduction_band_eV": 1.45}, {"charges": "0/-2", "above_valence_band_eV": 1.61, "below_conduction_band_eV": 0.38}]}, "ground_state": {"method": "r²SCAN+rVV10", "program": "our DFT code", "energy_above_hull_meV_per_atom": 25, "magnetic_order": "none"}, "repeats": [{"of": "the study of a defect in HSE06", "report": ["Our DFT code repeated one HSE06 run for each charge that counts, on the structure that was picked from VASP's runs, with its own PAW files. Counting from the valence-band top, it has (+2/+1) at 0.18 eV (0.21 eV); (+1/0) at 0.53 eV (0.54 eV); (0/−2) at 1.60 eV (1.61 eV). VASP's values are in brackets. The gap, the step from the supercell's k-point to the true valence-band top and the permittivity weren't repeated. Our DFT code's orbitals weren't examined, so VASP's runs decide which states count."], "run_times": {"this_calculation": ["Our DFT code, HSE06 single point, 6 runs (48 atoms, 1 k-point): from 59 s to 2.3 min (spin-polarised, charged cell) on 16 vCPUs (AMD EPYC), summing to 8.8 min.", "pydefect, finite-size charge corrections, 4 runs: 2 s each on 4 vCPUs (Intel Xeon), summing to 8 s.", "Our DFT code, r²SCAN+rVV10 single point with band energies (4 atoms, 245 k-points, bands at 26 k-points): 8 s on 4 vCPUs (AMD EPYC).", "Together these used 2.4 vCPU-hours."]}}], "notes_on_the_results": {"notes": ["VASP then ran HSE06 on five of the defect's structures and on the perfect cell, with the atoms held. Those are the states that were stable in r²SCAN or might become so, and the hybrid hasn't tested any other charge. The valence-band top is the perfect cell's highest level, moved by r²SCAN's step from its k-point to the true top, and the gap of 2.0 eV is HSE06's by our DFT code. These values leave out spin–orbit coupling, which narrows the ground state's gap by 0.23 eV.", "As the Fermi level rises through the gap, the defect's charge goes from +2 to +1, then 0, then −2. (+2/+1) lies 0.21 eV above the valence-band top and 1.78 eV below the conduction-band bottom. (+1/0) lies 0.54 eV above the valence-band top and 1.45 eV below the conduction-band bottom. (0/−2) lies 1.61 eV above the valence-band top and 0.38 eV below the conduction-band bottom. It takes more than one electron at once, but there the charge −1 lies 0.03 eV higher, so near that a negative U isn't shown.", "Counting from the valence-band top, the study from r²SCAN+rVV10's energies, in the same gap, has (+2/+1) at 0.15 eV; (+1/0) at 0.57 eV; (0/−1) at 1.45 eV; (−1/−2) at 1.56 eV.", "At a charge of +2, it has 2 Se at 2.78 to 2.82 Å and 2 Te at 2.83 Å, where Zn had 2 Se at 2.48 Å and 2 Te at 2.60 Å. At a charge of +1, with one unpaired electron and 83% of the atoms' spin on two Te, it has 2 Se at 2.74 to 2.77 Å and 2 Te at 2.82 to 3.24 Å, where Zn had 2 Se at 2.48 Å and 2 Te at 2.60 Å, and lies 0.6 Å off the site. At a charge of 0, it has 1 Se at 2.76 Å and 2 Te at 2.82 to 2.85 Å, where Zn had 2 Se at 2.48 Å and 2 Te at 2.60 Å, and lies 1.0 Å off the site, and one Se atom has moved 0.7 Å away from the defect's site. At a charge of −2, it has 2 Zn at 2.59 to 3.07 Å, 1 Se at 2.59 Å and 1 Te at 3.10 Å, where Zn had 2 Se at 2.48 Å and 2 Te at 2.60 Å, and lies 1.6 Å off the site, and one Se atom has moved 1.4 Å away from the defect's site.", "That near the valence-band top, and at so high a charge, (+2/+1) may not lie in the gap at all, given the error of the correction for the cell's size.", "The remaining notes are on the crystal's structure and ground state.", "Another structure of this formula, one from Alexandria in space group I-42d, lies 11 meV per atom below the crystal."]}, "run_times": {"this_property": ["Our DFT code, r²SCAN single point, 2 runs (4 atoms): 8 s (96 k-points) and 14 s (392 k-points) on 4 vCPUs (Intel Xeon).", "Our DFT code, r²SCAN single point with band energies, 3 runs (4 atoms): from 7 s (96 k-points, bands at 3 k-points) to 19 s (96 k-points, bands at 78 k-points) on 4 vCPUs (Intel Xeon), summing to 35 s.", "Our DFT code, HSE06 single point with band energies (4 atoms, 108 k-points, bands at 1 k-point): 13 s on 16 vCPUs (AMD EPYC).", "Our DFT code, r²SCAN DFPT Γ-point phonons, permittivity and Born charges with their ground state (4 atoms, 150 k-points, 968-point k-mesh for the density and further k-points of its own for the field's response): 1.9 min on 4 vCPUs (Intel Xeon).", "pydefect, finite-size charge corrections, 29 runs: 2 to 3 s each on 4 vCPUs (Intel Xeon), summing to 62 s.", "Its runs, timed or not, include those on the perfect crystal, and the semilocal search for the defect's structures."]}}